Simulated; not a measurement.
{"formula": "Ca3ZnAl3Sn2", "space_group": "P-62m", "property": "relaxed structure and formation energy", "method": {"name": "r²SCAN", "program": "dft", "known_error": "On alloys and other crystals with few anions or none in our tests, it missed measured formation enthalpies by 0.05 eV per atom and volumes by 1.5% on average. Its competing phases and elements may have used any of our builds. Put on one zero, their energies agreed within 0.13 meV per atom in nine of ten, but about one magnetic run in fifty ended in another state."}, "notes": ["A learned potential took the relaxation's first steps, and DFT finished it. No distortion of lower symmetry was looked for, except any that an order of spins or orbitals brings, so the crystal may be unstable against one.", "The values with spin–orbit coupling rest on a further run, with no atom moved. All the others leave it out.", "The hull is built from a list of measured and predicted phases of these elements, in the same method. Most of those were relaxed by a learned potential and then loosely by DFT, which in a few left the potential's cell as it was.", "The states at the Fermi level are averaged over about 0.1 eV.", "The formation energy is relative to fcc Ca, hcp Zn, fcc Al and grey Sn.", "Our list of phases has no other structure of this formula, so none was compared.", "r²SCAN puts grey tin, the reference for Sn, about 0.1 eV per atom too far below white tin, the metal (against the real difference in Mehl et al., arXiv:2010.07168). So a metal's formation energy can be about 0.1 eV too high for each Sn atom, as our fit to measured intermetallics also finds, with a wide scatter. That changes its energy above the hull only where elemental Sn is a competing phase."], "structure": {"cell": {"a": 7.32, "c": 4.504}, "sites": [["Ca", "3f", 0.4087, 0, 0], ["Zn", "1a", 0, 0, 0], ["Al", "3g", 0.7724, 0, 0.5], ["Sn", "2d", "1/3", "2/3", 0.5]], "relaxed_in": "r²SCAN", "before_relaxation": {"source": "a calculated one from the Alexandria database", "space_group": "P-62m", "cell": {"a": 7.33, "c": 4.578}, "sites": [["Ca", "3f", 0.4108, 0, 0], ["Zn", "1a", 0, 0, 0], ["Al", "3g", 0.773, 0, 0.5], ["Sn", "2d", "1/3", "2/3", 0.5]]}}, "values": {"formation_energy_eV_per_atom": -0.457, "energy_above_hull_meV_per_atom": 50, "cohesive_energy_eV_per_atom": 3.24, "band_gap_eV": 0.0, "states_at_fermi_level_per_eV_per_atom": 0.35, "unenhanced_sommerfeld_coefficient_mJ_per_K2_per_mol_of_atoms": 0.81, "density_g_per_cm3": 4.0, "volume_Å3_per_atom": 23.22, "magnetic_order": "none", "formation_energy_with_spin_orbit_eV_per_atom": -0.458, "band_gap_with_spin_orbit_eV": 0.0, "states_at_fermi_level_with_spin_orbit_per_eV_per_atom": 0.34, "dimensions_of_bonding": 3, "is_polar": false, "nearest_neighbours_Å": {"Zn–Al": 2.8, "Al–Sn": 2.91, "Ca–Zn": 2.99}, "neighbours": {"Ca": "1 Zn at 2.99 Å, 4 Sn at 3.16 Å, 6 Al (4 at 3.44 and 2 at 3.49 Å) and 4 Ca at 3.84 Å", "Zn": "6 Al at 2.80 Å and 3 Ca at 2.99 Å", "Al": "2 Zn at 2.80 Å, 2 Al at 2.89 Å, 2 Sn at 2.91 Å and 6 Ca (4 at 3.44 and 2 at 3.49 Å)", "Sn": "3 Al at 2.91 Å and 6 Ca at 3.16 Å"}, "lowest_mixture_of_other_formulas": [{"formula": "CaZnAl3", "space_group": "I4mm", "share_of_atoms": 0.556, "formation_energy_eV_per_atom": -0.314, "structure_is_from": "OQMD"}, {"formula": "CaSn", "space_group": "Cmcm", "share_of_atoms": 0.444, "formation_energy_eV_per_atom": -0.75, "structure_is_from": "the Materials Project"}], "energy_above_that_mixture_meV_per_atom": 50}, "notes_on_the_results": {"notes": ["No lower state came from starting with parallel or opposed spins."]}, "run_times": {"relaxation_and_ground_state": ["The learned potential PET-MAD, first guess at the structure, which DFT may not use (9 atoms): 11 s on 4 vCPUs (AMD EPYC).", "r²SCAN single point, 8 runs: from 9 s (9 atoms, 200 k-points, light settings) to 35 s (9 atoms, 200 k-points, spin-polarised, light settings) on 4 vCPUs (AMD EPYC), summing to 2.5 min.", "r²SCAN single point, 3 runs (18 atoms, 144 k-points, spin-polarised, light settings): 13 to 17 s each on 16 vCPUs (AMD EPYC), summing to 44 s.", "r²SCAN relaxation (9 atoms, 200 k-points, 4 steps): 18 s on 4 vCPUs (AMD EPYC).", "r²SCAN single point with band energies (9 atoms, 243 k-points, bands at 116 k-points): 13 s on 16 vCPUs (AMD EPYC).", "r²SCAN single point with density of states (9 atoms, 112 k-points, 896-point k-mesh for the density of states): 13 s on 4 vCPUs (AMD EPYC).", "r²SCAN+SOC single point with density of states (9 atoms, 112 k-points, 896-point k-mesh for the density of states): 20 s on 16 vCPUs (AMD EPYC).", "Together these used 33 vCPU-minutes."]}}